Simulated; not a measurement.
{"formula": "La2PtBr2", "space_group": "R-3m", "property": "one free layer's structure and bands, and the energy to peel it off the crystal", "method": {"name": "r²SCAN+rVV10", "program": "dft", "known_error": "In our tests its exfoliation energies lay within the wide scatter of measurements for three crystals and 35% under the one measurement for a fourth, and of gapless layers only graphene has been compared, whose work function it put 0.3 eV too low."}, "notes": ["The layer's values leave out spin–orbit coupling.", "The shortest contact between the crystal's layers is Br–Br.", "The layer was relaxed with about 14 Å of vacuum between its images, keeping its symmetry, and wasn't tested for distortions or unstable vibrations. Its cell is converged to about 0.3% by its stress, with any steps made between relaxations in fixed cells.", "The space group and the ground state are the bulk crystal's, as are the sizes of the errors in the later notes, though their warnings about the method hold for the layer too.", "The remaining notes are on the crystal's structure and ground state.", "The ground state's two gaps alone don't show whether spin–orbit coupling has inverted the bands."], "caution": "Some of these results are doubtful; see the notes after them.", "structure": {"free_layer": {"layer_group_in_its_standard_setting": "p-3m1", "cell": {"a": 4.193, "b": 4.193, "gamma": 120.0}, "columns": ["element", "x", "y", "height_Å"], "atoms": [["La", 0.6667, 0.3333, -1.702], ["La", 0.3333, 0.6667, 1.702], ["Pt", 0.0, 0.0, 0.0], ["Br", 0.3333, 0.6667, -3.669], ["Br", 0.6667, 0.3333, 3.669]], "relaxed_in": "r²SCAN+rVV10"}, "bulk_crystal": {"cell": {"a": 4.193, "c": 31.116}, "sites": [["La", "6c", 0, 0, 0.3881], ["Pt", "3a", 0, 0, 0], ["Br", "6c", 0, 0, 0.2155]], "relaxed_in": "r²SCAN+rVV10", "starting_structure": "a guess, made by putting other elements into another crystal's structure, and relaxing or resizing it with learned potentials"}}, "values": {"exfoliation_energy_meV_per_Å2": 13.2, "exfoliation_energy_meV_per_atom": 40, "layer_band_gap_eV": 0.0, "layer_states_at_fermi_level_per_eV_per_atom": 0.21, "layer_band_overlap_eV": 0.17, "layer_work_function_eV": 4.67, "layer_magnetic_order": "none", "layer_thickness_between_outermost_nuclei_Å": 7.34, "layer_strain_when_freed_percent": 0.0, "layer_spacing_in_the_crystal_Å": 10.37, "shortest_contact_between_layers_Å": 3.89}, "ground_state": {"method": "r²SCAN+rVV10", "program": "dft", "energy_above_hull_meV_per_atom": 36, "magnetic_order": "none"}, "notes_on_the_results": {"notes": ["The layer's bands overlap only slightly, and the method makes gaps too narrow, so the real layer may have one."]}, "run_times": {"this_property": ["r²SCAN+rVV10 single point, 7 runs (5 atoms): from 12 s (169 k-points, cell with vacuum) to 74 s (1,183 k-points) on 4 vCPUs (Intel Xeon), summing to 3.2 min.", "r²SCAN+rVV10 single point (5 atoms, 1,183 k-points): 13 s on 16 vCPUs (AMD EPYC).", "r²SCAN+rVV10 relaxation in a fixed cell (5 atoms, 169 k-points, cell with vacuum, 4 steps): 6 s on 16 vCPUs (Intel Xeon).", "r²SCAN+rVV10 single point with band energies, 2 runs (5 atoms, 169 k-points, cell with vacuum): 8 s (bands at 104 k-points) and 20 s (bands at 236 k-points) on 16 vCPUs (Intel Xeon).", "r²SCAN+rVV10 single point with band energies, 2 runs (5 atoms, 169 k-points, cell with vacuum): 13 s (bands at 43 k-points) and 17 s (bands at 30 k-points) on 4 vCPUs (Intel Xeon).", "Together these used 27 vCPU-minutes."]}}